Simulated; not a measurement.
{"conductor": "IrAl (CsCl type)", "fault": "Al-rich antiphase boundary on (1 0 0), with the vector 1/2[1 -1 1]", "series": ["Planar faults in IrAl (CsCl type)", "The Al-rich antiphase boundary on (1 0 0), with the vector 1/2[1 -1 1], in CsCl type conductors"], "method_of_the_energies": "Plane-wave PAW DFT in our DFT code, at 0 K, without vibrations or spin–orbit coupling. The periodic cell has 30 atoms, and two faults about 22 Å apart, which an inversion makes alike. r²SCAN relaxed its atoms (to 0.015 eV/Å, on a coarser mesh, and without the program's test for saddles) and its third vector. The energies are single points on a mesh of 1,344 k-points in the whole zone, in 2 layers along the normal, with a Gaussian smearing of 0.15 eV extrapolated to none, and with the search for lower electronic states on. Those in PBEsol and RPBE are on r²SCAN's structures, scaled evenly to each method's own bulk volume. The plane waves fade out smoothly around 570 eV in r²SCAN, 450 eV in PBEsol and 450 eV in RPBE. The fault's energy is the excess over the perfect crystal, on the same k-points in the plane, so that much of their error cancels. This fault is off the crystal's composition, so its energy depends on the chemical potential of Al. It's given at that of elemental Al, the highest possible, at which the compound needn't be stable. It rises by 1.79 J/m² for each eV by which that potential is lower.", "method_of_the_resistance": "Landauer transmission at zero bias between two semi-infinite perfect crystals, from plane-wave PAW DFT in our DFT code, in r²SCAN, PBEsol, LAK (the meta-GGA of Lebeda, Aschebrock and Kümmel) and PBEsol+SOC (with spin–orbit coupling), all on one structure. The junction's potential comes from a slab of 36 atoms, with about 15 Å or more of each crystal, k-points that span 38 Å or more, a Gaussian smearing of 0.1 eV and no search for lower electronic states. The program then solved that slab again with Fermi–Dirac occupations at 300 K, on k-points that it chose for an error of 2% in the resistance (1444 inequivalent ones in r²SCAN, where the table of runs counts the first run's). Each crystal's potential comes from a bulk run of its own. The plane waves fade out smoothly around 570 eV in r²SCAN, 330 eV in PBEsol, 570 eV in LAK and 330 eV in PBEsol+SOC. The conductance per area, G, is averaged over the electrons' energies at 300 K, with the atoms at rest, and is summed over 2,921 inequivalent k-points in r²SCAN, which the program refined. With G₁ and G₂ the perfect crystals' ballistic conductances, the specific resistance is 1/G − (1/G₁ + 1/G₂)/2, a formula that takes the arriving electrons' directions to be randomised. 1 fΩ m² is 10⁻¹⁵ Ω m². The junction is one fault of the periodic cell, cut midway to the next on each side, and not relaxed again.", "structure_found_by": "The crystal above a plane was moved by the vector, which has a part along the normal, so that atomic layers are missing or doubled there. The plane's place was chosen to leave it Al-rich. r²SCAN relaxed that from a shaken start, in its smallest repeat. So it's the sharp fault, with no search for a wider or rebuilt one.", "tests": "For four faults in Cu, Ru and NiAl, a cell about 1.5 times as long, on finer meshes, changed the energy by under 1% and the resistance by under 3%. On 15 ordered grain boundaries in 11 conductors, 25 Å of each crystal in the slab changed the resistance by at most 0.5%. As a second code, SIESTA with TBtrans repeated 21 of our smaller general boundaries and faults in PBEsol, on the same structures and by the same formula. Of those, 9 had guests, and all were drawn at random. Our DFT code's whole resistance differed from SIESTA's by a median 0.9%, and by at most 19%.", "lab_check": "We found no usable measurement of the resistance of a boundary or fault in such a compound. On elemental metals' clean boundaries this method missed its lab check, as in earlier studies, since real polycrystals resisted up to several times as much. These energies haven't been compared with measurements.", "geometry": {"r²SCAN_lattice_constants_A": [2.994, 2.994, 2.994], "further_slide_as_it_relaxed_A": 0.0, "Al_atoms_beyond_the_formula's_per_nm2": 11.2}, "energy_at_the_chemical_potential_of_elemental_Al_J_m2": {"r²SCAN": 0.675, "PBEsol": 0.672, "RPBE": 0.579}, "resistance": {"r²SCAN": {"specific_resistance_fOhm_m2": 2.21, "conductance_per_fOhm_m2": 0.1891, "perfect_crystal's_ballistic_conductance_per_fOhm_m2": 0.325, "percent_of_channels_reflected": 41.8, "program's_estimate_of_the_k_sum's_error_in_the_conductance_percent": 0.8}, "PBEsol": {"specific_resistance_fOhm_m2": 2.07, "conductance_per_fOhm_m2": 0.2008, "perfect_crystal's_ballistic_conductance_per_fOhm_m2": 0.344, "percent_of_channels_reflected": 41.6, "program's_estimate_of_the_k_sum's_error_in_the_conductance_percent": 0.9}, "LAK": {"specific_resistance_fOhm_m2": 2.71, "conductance_per_fOhm_m2": 0.1631, "perfect_crystal's_ballistic_conductance_per_fOhm_m2": 0.292, "percent_of_channels_reflected": 44.1, "program's_estimate_of_the_k_sum's_error_in_the_conductance_percent": 1.0}, "PBEsol+SOC": {"specific_resistance_fOhm_m2": 3.49, "conductance_per_fOhm_m2": 0.1519, "perfect_crystal's_ballistic_conductance_per_fOhm_m2": 0.323, "percent_of_channels_reflected": 53.0, "program's_estimate_of_the_k_sum's_error_in_the_conductance_percent": 1.2}}, "its_range_across_methods_as_percent_of_their_mean": 54.2, "resistivity_that_one_such_fault_across_a_line_every_10_nm_would_add_uOhm_cm": {"r²SCAN": 22.1, "PBEsol": 20.7, "LAK": 27.1, "PBEsol+SOC": 34.9}, "copper_by_the_same_methods": {"of": "the mean of six asymmetric high-angle grain boundaries", "specific_resistance_fOhm_m2": {"r²SCAN": 0.185, "PBEsol": 0.184, "LAK": 0.19}, "this_one's_over_that": {"r²SCAN": 12, "PBEsol": 11, "LAK": 14}}, "the_fault": {"about": "In r²SCAN, against the perfect crystal with as many atoms, so that the excess volume and the changes in pairs include the change of composition. An atom is disturbed if its dozen or so nearest neighbours lie, as a root mean square, over 0.26 Å from their places on either side, where one of the wrong element counts as missing.", "repeat's_area_A2": 9.0, "excess_volume_A3_per_A2": -0.03, "disturbed_atoms_per_nm2": 44.6, "thickness_of_their_layer_A": 4.4, "change_in_pairs_within_2.79_A_per_nm2": {"Al–Al": 44.6, "Al–Ir": -44.6, "Ir–Ir": 0.0}, "shortest_distances_A": {"Al–Al": {"here": 2.68, "in_the_bulk": 2.99}, "Al–Ir": {"here": 2.51, "in_the_bulk": 2.59}, "Ir–Ir": {"here": 2.99, "in_the_bulk": 2.99}}, "roomiest_hole's_distance_to_its_atoms_A": {"here": 1.71, "in_the_bulk": 1.67}}, "structure": {"repeat_in_the_plane_A": [[2.9936, 0.0, 0.0], [0.0, 2.9936, 0.0]], "lower_crystal": {"fills_the_heights_below_A": -0.748, "vectors_A": [[-2.9936, 0.0, 0.0], [0.0, -2.9936, 0.0], [0.0, 0.0, 2.9936]], "atoms_A": [["Ir", 0.0, 0.0, 0.0], ["Al", -1.497, -1.497, 1.497]]}, "atoms_between_A": [["Ir", 0.0, 0.0, 0.0], ["Al", 1.496, 1.497, 1.498], ["Ir", -0.001, 0.0, 2.997], ["Al", 1.496, 1.497, 4.493], ["Ir", -0.001, 0.0, 5.997], ["Al", 1.496, 1.497, 7.482], ["Ir", -0.001, 0.0, 9.033], ["Al", 1.496, 1.497, 10.388], ["Al", -0.001, 0.0, 12.04], ["Ir", 1.495, 1.497, 13.395], ["Al", -0.001, 0.001, 14.945], ["Ir", 1.496, 1.498, 16.43], ["Al", -0.001, 0.001, 17.934], ["Ir", 1.496, 1.498, 19.431], ["Al", -0.001, 0.001, 20.929], ["Ir", 1.496, 1.497, 22.427]], "upper_crystal": {"fills_the_heights_above_A": 23.175, "vectors_A": [[-2.9936, 0.0, 0.0], [0.0, -2.9936, 0.0], [0.0, 0.0, 2.9936]], "atoms_A": [["Ir", 1.496, 1.497, 22.427], ["Al", -0.001, 0.001, 23.924]]}}, "run_times": ["r²SCAN relaxation of the bulk, in our DFT code (2 atoms): 7 s on 16 vCPUs (AMD EPYC).", "r²SCAN relaxation of the faulted cell, in our DFT code (30 atoms): 10 s on one H200.", "r²SCAN single points of the grains' perfect crystals, in our DFT code, 2 runs (2 atoms): 12 to 13 s each on one H200.", "r²SCAN single point of the bicrystal, in our DFT code (30 atoms): 39 s on one H200.", "PBEsol relaxation of the bulk, in our DFT code (2 atoms): 7 s on one H200.", "PBEsol single point of the bicrystal, in our DFT code (30 atoms): 25 s on one H200.", "PBEsol single points of the grains' perfect crystals, in our DFT code (2 atoms): 14 s on one H100.", "RPBE relaxation of the bulk, in our DFT code (2 atoms): 13 s on one H200.", "RPBE single point of the bicrystal, in our DFT code (30 atoms): 20 s on one H200.", "RPBE single points of the grains' perfect crystals, in our DFT code (2 atoms): 15 s on one H200.", "r²SCAN relaxation of the bulk, in our DFT code (1 atoms): 7 s on one H100.", "r²SCAN single point of elemental Al, in our DFT code (1 atoms): 7 s on one H200.", "PBEsol relaxation of the bulk, in our DFT code (1 atoms): 5 s on 16 vCPUs (AMD EPYC).", "PBEsol single point of elemental Al, in our DFT code (1 atoms): 6 s on 16 vCPUs (AMD EPYC).", "RPBE relaxation of the bulk, in our DFT code (1 atoms): 6 s on 16 vCPUs (AMD EPYC).", "RPBE single point of elemental Al, in our DFT code (1 atoms): 6 s on 16 vCPUs (AMD EPYC).", "r²SCAN transmission in our DFT code (36 atoms): 411 s on one H200.", "PBEsol transmission in our DFT code (36 atoms): 87 s on one H100.", "LAK transmission in our DFT code (36 atoms): 184 s on one H100.", "PBEsol+SOC transmission in our DFT code (36 atoms): 309 s on one H200."]}